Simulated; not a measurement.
{"material": "amorphous SiO₂/largely crystalline HfO₂ with an oxide layer of Ta, at 3.6×10¹⁴ cations/cm²", "family": "thinner and thicker dipole layers between amorphous silica and largely crystalline hafnia", "design": {"dopant": "Ta", "codopant": null, "share": 50, "cations": 4}, "added_cations_1e14_per_cm2": {"Ta": 3.63}, "method": "Learned potentials made this structure. NEP89 quenched the two films, and PET-MAD relaxed them, and then, with every mass set to 25 u, melted the middle of the stack at 5000 K, held it at 3200 K for 4.5 ps, cooled it to 1400 K in 9 ps and then to 100 K, and relaxed it. r²SCAN at 500 eV (PAW, Γ point, dipole correction) then relaxed it for up to 12 steps, towards 0.12 eV/Å. Atoms tagged 0 stayed where the potentials put them, and those tagged 2 moved as one body. The undoped stacks' and crystalline oxides' values were calculated beforehand in the DFT code, with the same PAW files. A threshold shift is the vacuum step of a blank, which is the same stack with a layer of HfO₂, less this stack's. The blank's layer has as many cations as this one. What HSE06 adds to the blank is taken from a blank with eight. No cell was tested for whether bonds still join the silica to the hafnia.", "check_against_measurements": "At this dose the method failed its check. With La, Al and Y, mean shifts from the blank were 0.165 V off, where predicting no shift gives 0.166, though the three came out in the measured order. From the stack with no layer, which wasn't the check's zero, they were 0.05 V off. The measured values were interpolated or scaled from other doses, and the other elements and quantities are unchecked at this one. Measured with Ta alone, in other stacks: about +0.1 V from a cap of unknown dose (Sato et al., VLSI Symposium 2008).", "limits": "There is no silicon channel, gate metal or fixed charge, and the layer was put at the interface by hand. The potentials have no explicit long-range electrostatics. PET-MAD's energies favour large dipoles more than r²SCAN's do, so it probably exaggerates differences between layers. The slab's free faces can set its gap. The melt's height is fixed by an assumed volume for each oxide, which the added thickness mostly repeats.", "note": "This is one small glass. Its step scatters from glass to glass by 0.6 to 1.2 V, depending on the layer, so only the mean of many is a prediction. A state's shares are as the DFT code divides it among the atoms, and another division would give other shares.", "zero_of_the_shifts": "The blank only adds HfO₂ to HfO₂, which should shift nothing, yet its vacuum step lies 0.21 ± 0.05 V from that of the stack with no layer, for an unknown cause. So the zero of these shifts is unsure by about that much, and those from the blank were mostly more negative than the measured ones.", "threshold_shift_of_all_cells_V": {"mean": -0.264, "standard_error": 0.068, "cells": 128, "mean_from_the_stack_with_no_layer": -0.051}, "r2SCAN": {"vacuum_step_hafnia_less_silica_eV": -2.989, "slab_gap_eV": 3.192, "highest_filled_state_shares": {"O": 0.95, "Si": 0.03, "Hf": 0.02, "Ta": 0.0}, "lowest_empty_state_shares": {"O": 0.43, "Si": 0.0, "Hf": 0.57, "Ta": 0.0}, "threshold_shift_V": 1.171, "largest_force_left_eV_per_angstrom": 0.846, "dopants": {"Ta": {"effective_coordination_number": 4.54, "oxygen_bond_angstrom": 1.914, "share_of_its_oxygens_on_Si": 0.24, "share_of_its_oxygens_on_Hf": 0.76}}, "Si_O_Si_bridges": 42, "oxygens_on_one_Si": 12, "O_O_bonds": 0}, "structure_from_the_learned_potentials": {"cell_angstrom": [10.5, 10.5, 28.0], "elements": "O O O Si O O Si Si O O O O O O Si O O Si Si O O O Si O O Si Si Si Si O O O Si Si O O O O O O O O O Si O Si O O O O O O Si Si Si O Si O Si O Si O O Si O Si Si O O O O O O O Hf Hf O O O Hf O O O Hf O Hf Hf O O O O Hf O Hf O O Hf O Hf O Hf O O Hf O Hf O O O O O O Hf O O O O Hf Hf Hf O O O O O Hf O Hf O O O Hf Hf Hf O O Hf O Hf O O O O O O Ta O O Ta O O Ta Ta O O O O O", "tags": "01010100010011000111100111110000001010000111001100110011100000001111001121211112211112222111111121111222212212222111221122211112121121122122112111111111111111", "positions_angstrom": [[1.491, 1.993, 8.651], [2.163, 3.813, 10.357], [9.067, 2.102, 5.145], [5.13, 9.44, 11.43], [9.126, 8.83, 7.303], [3.383, 2.471, 12.486], [10.117, 4.784, 8.027], [3.852, 3.66, 6.314], [1.049, 8.034, 7.37], [5.023, 8.865, 9.909], [8.272, 7.332, 5.302], [5.706, 0.946, 7.872], [7.153, 2.204, 9.528], [0.306, 10.126, 8.924], [5.2, 6.271, 6.929], [8.322, 10.027, 5.108], [3.523, 3.583, 7.874], [0.541, 1.079, 9.6], [4.426, 3.328, 15.734], [0.228, 4.415, 12.179], [9.083, 9.138, 11.42], [2.605, 4.09, 5.402], [10.39, 8.672, 8.305], [1.166, 1.079, 11.094], [9.064, 6.377, 11.467], [8.313, 2.28, 10.65], [7.812, 10.051, 11.216], [9.594, 4.86, 11.155], [1.323, 4.971, 5.776], [8.034, 4.657, 5.499], [4.728, 7.453, 5.923], [4.507, 6.543, 8.376], [7.152, 0.854, 8.623], [3.943, 8.838, 6.219], [2.993, 7.391, 10.3], [4.949, 4.838, 6.224], [10.058, 4.795, 9.606], [9.481, 3.463, 7.323], [6.614, 1.457, 5.426], [8.233, 0.871, 7.404], [0.058, 4.29, 5.037], [7.465, 10.127, 9.617], [2.127, 4.976, 15.028], [3.974, 7.924, 9.08], [1.112, 4.947, 7.404], [1.286, 8.006, 5.757], [9.646, 1.888, 9.822], [3.96, 2.067, 9.855], [4.82, 10.1, 5.792], [6.773, 6.34, 7.19], [8.38, 3.76, 11.287], [10.136, 7.674, 9.522], [9.26, 3.594, 5.706], [5.319, 1.043, 6.282], [2.757, 2.939, 9.152], [4.118, 8.589, 12.342], [4.456, 2.03, 11.377], [9.29, 6.03, 7.387], [9.034, 8.709, 5.678], [0.013, 8.662, 5.029], [8.076, 6.075, 6.306], [2.578, 8.879, 5.368], [1.52, 6.485, 5.28], [8.101, 0.973, 5.781], [6.642, 9.241, 11.973], [3.451, 7.17, 11.879], [9.855, 7.771, 11.101], [2.525, 6.715, 13.09], [3.565, 8.89, 7.798], [4.25, 2.17, 5.886], [4.943, 0.523, 11.602], [8.057, 1.078, 11.744], [6.935, 5.378, 22.265], [0.753, 2.496, 13.917], [4.223, 5.616, 22.365], [4.678, 8.633, 18.851], [5.874, 2.648, 16.134], [2.042, 5.856, 17.571], [0.773, 3.31, 17.093], [4.339, 1.713, 22.404], [8.247, 0.264, 22.407], [4.742, 6.957, 14.978], [6.332, 4.168, 18.877], [2.514, 2.185, 17.709], [7.143, 5.329, 13.39], [7.004, 7.306, 21.578], [1.44, 3.572, 20.796], [5.301, 7.328, 22.798], [0.02, 3.496, 22.384], [7.06, 10.212, 15.934], [9.12, 3.709, 18.399], [0.189, 5.301, 18.202], [5.676, 3.142, 11.705], [8.257, 5.896, 14.982], [8.435, 1.257, 20.011], [0.627, 7.914, 12.028], [9.597, 9.086, 22.2], [3.481, 9.687, 20.197], [3.822, 5.444, 18.696], [4.407, 7.0, 17.47], [9.556, 1.773, 18.318], [8.063, 8.064, 22.971], [8.35, 6.189, 20.434], [9.213, 5.115, 21.958], [5.73, 1.962, 20.971], [7.375, 3.862, 17.19], [2.753, 2.122, 21.322], [4.933, 5.403, 20.55], [2.044, 7.799, 15.56], [2.368, 5.028, 21.802], [3.017, 0.005, 22.564], [8.522, 9.019, 20.489], [6.425, 3.884, 20.816], [6.756, 5.623, 16.318], [6.237, 10.441, 18.93], [3.241, 7.12, 19.661], [10.296, 6.775, 22.444], [4.212, 8.942, 22.034], [6.055, 7.782, 16.262], [1.493, 2.789, 12.037], [4.67, 3.663, 22.879], [5.531, 0.023, 22.524], [8.058, 3.303, 21.863], [4.392, 1.57, 18.017], [2.593, 3.771, 19.109], [8.75, 7.636, 18.792], [9.192, 6.214, 17.347], [9.424, 1.808, 21.741], [9.274, 9.101, 17.57], [0.245, 0.358, 22.352], [8.845, 4.015, 15.628], [0.412, 3.9, 15.111], [6.867, 0.123, 20.898], [0.832, 7.518, 13.939], [4.89, 9.486, 17.01], [2.916, 7.356, 22.26], [1.726, 0.226, 20.831], [4.142, 4.52, 16.821], [1.332, 6.833, 21.053], [5.837, 8.777, 20.631], [0.278, 1.976, 20.202], [0.134, 5.006, 20.303], [0.874, 8.802, 21.167], [0.208, 7.126, 19.244], [9.715, 0.911, 16.451], [5.942, 0.769, 17.277], [7.584, 1.795, 17.644], [1.604, 0.734, 18.667], [3.128, 6.346, 15.819], [10.147, 9.07, 14.621], [4.653, 5.995, 11.844], [8.975, 9.78, 15.888], [5.543, 4.667, 12.782], [6.69, 7.779, 18.292], [7.859, 7.846, 15.345], [4.69, 4.08, 14.304], [10.231, 5.958, 14.523], [3.192, 2.307, 15.788]]}, "structure_after_r2SCAN": {"cell_angstrom": [10.5, 10.5, 28.0], "elements": "O O O Si O O Si Si O O O O O O Si O O Si Si O O O Si O O Si Si Si Si O O O Si Si O O O O O O O O O Si O Si O O O O O O Si Si Si O Si O Si O Si O O Si O Si Si O O O O O O O Hf Hf O O O Hf O O O Hf O Hf Hf O O O O Hf O Hf O O Hf O Hf O Hf O O Hf O Hf O O O O O O Hf O O O O Hf Hf Hf O O O O O Hf O Hf O O O Hf Hf Hf O O Hf O Hf O O O O O O Ta O O Ta O O Ta Ta O O O O O", "tags": "01010100010011000111100111110000001010000111001100110011100000001111001121211112211112222111111121111222212212222111221122211112121121122122112111111111111111", "positions_angstrom": [[1.491, 1.993, 8.651], [2.157, 3.839, 10.293], [9.067, 2.102, 5.145], [4.944, 9.326, 11.526], [9.126, 8.83, 7.303], [3.474, 2.793, 12.453], [10.117, 4.784, 8.027], [3.852, 3.66, 6.314], [1.049, 8.034, 7.37], [4.89, 8.865, 9.968], [8.272, 7.332, 5.302], [5.706, 0.946, 7.872], [7.199, 2.201, 9.52], [0.332, 10.115, 8.948], [5.2, 6.271, 6.929], [8.322, 10.027, 5.108], [3.523, 3.583, 7.874], [0.579, 1.066, 9.618], [4.53, 2.726, 15.954], [0.239, 4.512, 12.139], [8.929, 9.046, 11.448], [2.605, 4.09, 5.402], [10.39, 8.672, 8.305], [1.279, 1.157, 11.085], [8.918, 6.326, 11.418], [8.33, 2.229, 10.672], [7.709, 10.02, 11.218], [9.537, 4.846, 11.13], [1.323, 4.971, 5.776], [8.034, 4.657, 5.499], [4.728, 7.453, 5.923], [4.507, 6.543, 8.376], [7.152, 0.854, 8.623], [3.943, 8.838, 6.219], [3.006, 7.203, 10.299], [4.949, 4.838, 6.224], [10.031, 4.765, 9.602], [9.481, 3.463, 7.323], [6.614, 1.457, 5.426], [8.233, 0.871, 7.404], [0.058, 4.29, 5.037], [7.388, 10.109, 9.617], [2.049, 4.617, 15.027], [3.924, 7.889, 9.085], [1.112, 4.947, 7.404], [1.286, 8.006, 5.757], [9.684, 1.854, 9.878], [3.926, 2.004, 9.868], [4.82, 10.1, 5.792], [6.773, 6.34, 7.19], [8.412, 3.686, 11.344], [10.151, 7.7, 9.561], [9.26, 3.594, 5.706], [5.319, 1.043, 6.282], [2.765, 2.922, 9.131], [4.127, 8.258, 12.392], [4.369, 1.877, 11.393], [9.29, 6.03, 7.387], [9.034, 8.709, 5.678], [0.013, 8.662, 5.029], [8.076, 6.075, 6.306], [2.578, 8.879, 5.368], [1.52, 6.485, 5.28], [8.101, 0.973, 5.781], [6.476, 9.36, 12.01], [3.458, 6.861, 11.856], [9.754, 7.718, 11.126], [2.411, 6.388, 12.956], [3.565, 8.89, 7.798], [4.25, 2.17, 5.886], [4.421, 0.336, 11.781], [8.049, 1.024, 11.74], [6.873, 4.528, 22.574], [0.713, 2.295, 13.778], [4.161, 4.765, 22.674], [4.82, 8.078, 19.059], [5.95, 2.029, 16.456], [1.923, 5.25, 17.726], [0.939, 2.896, 16.997], [4.278, 0.862, 22.713], [8.185, -0.587, 22.716], [4.573, 6.268, 15.311], [6.652, 3.338, 19.25], [2.498, 1.63, 17.694], [6.909, 4.79, 13.474], [6.943, 6.455, 21.887], [1.379, 2.721, 21.104], [5.24, 6.478, 23.107], [-0.041, 2.645, 22.693], [7.125, 9.798, 16.03], [9.452, 2.661, 18.599], [0.206, 4.395, 18.5], [5.774, 2.711, 11.758], [8.058, 5.158, 15.044], [8.423, 0.364, 20.332], [0.443, 7.741, 12.178], [9.536, 8.235, 22.509], [3.394, 8.824, 20.455], [3.652, 4.74, 18.968], [4.216, 6.393, 17.863], [9.652, 0.711, 18.633], [8.002, 7.213, 23.28], [8.288, 5.338, 20.743], [9.151, 4.265, 22.267], [5.668, 1.112, 21.28], [7.618, 3.126, 17.5], [2.692, 1.271, 21.632], [4.872, 4.552, 20.859], [1.88, 7.306, 15.596], [2.307, 4.177, 22.111], [2.956, -0.846, 22.873], [8.46, 8.168, 20.798], [6.363, 3.033, 21.125], [6.69, 4.798, 16.548], [6.165, 9.719, 19.213], [2.849, 6.086, 20.053], [10.234, 5.925, 22.753], [4.151, 8.092, 22.343], [5.986, 6.778, 16.63], [1.496, 2.895, 12.003], [4.608, 2.812, 23.188], [5.469, -0.828, 22.833], [7.996, 2.452, 22.172], [4.316, 0.795, 18.137], [2.315, 3.104, 19.311], [8.713, 6.762, 19.09], [8.979, 5.112, 17.846], [9.363, 0.957, 22.05], [9.077, 8.264, 17.824], [0.184, -0.493, 22.661], [8.795, 3.359, 15.728], [0.339, 3.483, 15.163], [6.805, -0.728, 21.208], [0.707, 6.937, 13.921], [5.111, 8.752, 17.186], [2.854, 6.505, 22.569], [1.665, -0.625, 21.14], [4.016, 3.731, 17.162], [1.271, 5.982, 21.362], [5.776, 7.926, 20.94], [0.31, 0.999, 20.589], [0.057, 4.157, 20.614], [0.813, 7.951, 21.476], [0.124, 6.283, 19.494], [9.747, 0.072, 16.682], [5.995, 0.127, 17.458], [7.626, 1.033, 17.954], [1.33, 0.273, 18.558], [2.877, 5.878, 16.082], [9.949, 8.369, 14.743], [4.617, 5.655, 11.949], [8.878, 9.022, 16.106], [5.271, 4.138, 12.88], [6.608, 6.923, 18.654], [7.693, 7.08, 15.623], [4.795, 3.567, 14.597], [10.013, 5.416, 14.63], [3.322, 1.66, 15.849]]}, "run_times": ["melt and quench of 2 cells with the learned potential PET-MAD, 64 runs (158 atoms): 1,997 to 5,531 s each on 4 vCPUs (AMD EPYC, Intel Xeon).", "r²SCAN relaxation, 128 runs (158 atoms): 118 to 1,079 s each on 16 vCPUs (AMD EPYC, Intel Xeon).", "HSE06 single point, 4 runs (158 atoms): 459 to 984 s each on 16 vCPUs (AMD EPYC, Intel Xeon)."]}